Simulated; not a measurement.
{"formula": "Y2Mg2Fe", "space_group": "I4/mmm", "property": "optical response and colour of a metal", "method": {"name": "r²SCAN", "program": "dft", "known_error": "In our tests on 21 metals, its reflectance near 633 nm missed the measured one by 4 percentage points in the median, but by 19 to 28 in copper, TiN and AuAl₂, and in an earlier test by 38 in VN."}, "notes": ["The spectrum is that of independent particles, without local fields or spin–orbit coupling. The free electrons' damping isn't calculated, but taken as 0.1 eV. The transitions between bands are smeared by 0.1 eV, and their lifetimes, which would smooth peaks and dips, are left out.", "A reflectance is a flat surface's at normal incidence, and the colour is that of its mirror reflection in daylight. They and ε are means over polarisations. The film is free-standing and has that mean ε, and the sunlight is AM1.5G. The sphere is far smaller than the wavelength, and a value for a range is a mean over photon energy. The dip is the lowest clear local minimum from 390 to 750 nm, and its place is only rough.", "These are the figures of the magnetic order that is given, and can change much with that order. The plasma energy and colour can be far off if the moments are false.", "The lowest plasmon is taken as the first energy at which ε₁ rises through zero with an ε₂ under 2, or under 5 if that zero is sharp. The strongest peak of energy loss can lie far higher. Over 8 eV ε₁ often grazes zero, so the plasmon can be many eV wide, and another zero could have counted. Its energy hasn't been tested against measurement.", "The remaining notes are on the crystal's structure and ground state.", "r²SCAN puts the magnetic metals Cr, Fe and Co too low in energy beside many of their compounds, so one that has been made can seem unstable, most of all where that element is among its competing phases.", "r²SCAN can give a metal moments that are too large, or that the real one lacks, and can choose the wrong order."], "values": {"unscreened_plasma_energy_of_free_electrons_eV": 3.44, "least_unscreened_plasma_energy_over_polarisations_eV": 2.62, "polarisation_of_plasmon_and_onset": "across c", "lowest_plasmon_eV": 11.98, "interband_onset_eV": null, "reflectance_percent": {"450 nm": 55, "550 nm": 59, "633 nm": 58, "650 nm": 59}, "permittivity_at_633_nm": {"ε1": -5.3, "ε2": 17}, "dip_in_reflectance": {"wavelength_nm": 580, "reflectance_percent": 56}, "interband_ε2": {"0.5 eV": 51, "0.75 eV": 35, "1 eV": 37, "1.25 eV": 31, "1.5 eV": 26, "2 eV": 17, "3 eV": 9.2, "5 eV": 4.4}, "plasmonic_quality_−ε1/ε2_at_633_nm": 0.31, "colour_CIELAB": {"L*": 81, "a*": -3, "b*": 3, "C*": 4}, "sunlight_absorbed_by_an_opaque_piece_percent": 39, "daylight_through_a_10_nm_film_percent": 26, "width_of_hyperbolic_range_eV": 0.0, "absorption_of_a_small_sphere_in_water_um2_per_um3": {"400 to 700 nm": 20, "700 to 1350 nm": 5.1}, "mean_interband_ε2_from_800_to_2500_nm": 34}, "structure": {"cell": {"a": 3.452, "c": 20.279}, "sites": [["Y", "4e", 0, 0, 0.4148], ["Mg", "4e", 0, 0, 0.2034], ["Fe", "2a", 0, 0, 0]], "relaxed_in": "r²SCAN", "starting_structure": "a guess, made by putting other elements into a known structure and scaling its cell"}, "ground_state": {"method": "r²SCAN", "program": "dft", "energy_above_hull_meV_per_atom": 112, "magnetic_order": "antiferromagnetic"}, "notes_on_the_results": {"notes": ["The free electrons' plasma energy is 3.44 eV (3.8 across c and 2.6 along c). The plasmon is given for light polarised across c, where the crystal conducts best. With the transitions between bands, the lowest plasmon lies at 11.98 eV, where that polarisation's ε₁ rises through zero and ε₂, with the free electrons' part, is 0.35.", "For light polarised across c, the ε₂ of the transitions between bands is already over 1 at 0.3 eV, the lowest energy that is looked at, so no onset is given. A clear window, in which it stays under 1 just above the plasmon, is looked for only where the plasmon lies under 5 eV.", "The absorption of a small sphere of it in water has no strong, clear peak between 0.5 and 5 eV, but rises to 121 μm² per μm³ by 5 eV. The sphere's plasmon needs ε₁ near −3.5 and a small ε₂.", "From 0.50 eV to 0.97 eV, ε₁ is negative for one polarisation and positive for another. But to count as hyperbolic it has to be larger in size than ε₂ in both, and no such range is 0.05 eV wide. Within that stretch it comes nearest at 0.74 eV, where ε is −11 + 31i across c and 15 + 49i along c."]}, "run_times": {"this_property": ["r²SCAN single point with independent-particle optics (10 atoms, 392 k-points, 158 bands, k·p interpolation between the k-points, spin-polarised): 68 s on 16 vCPUs (Intel Xeon)."]}}